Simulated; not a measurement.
{"step": "Al(dmap)(CH3)2* → Al(CH3)2* + dmap*", "abbreviations": {"dmap": "1-dimethylamino-2-propoxide, C5H12NO"}, "face": "θ-CuAl₂(001)", "about": "Part of a network of reactions for the thermal atomic layer deposition of CuAl2 on itself. The slab was cut from the crystal at rev-vdW-DF2's lattice (a = 6.044, c = 4.870 Å), and is 7.1 Å thick, with its lowest 55% of atoms held and Al outermost. In rev-vdW-DF2 it had the lowest surface energy of 29 endings of 9 low-index faces that aren't polar, each in its smallest cell, at chemical potentials midway between those of the film's equilibria with its two neighbouring solids. In rev-vdW-DF2's tests of this slab with Cl, CO and an adatom, a finer k-mesh than the energies' moved an energy of adsorption by up to 0.07 eV (5.8%), a wider cell (where the site was the same) by 0.02 eV (1.8%), and more held layers by 0.10 eV (8.0%), where the percentages are of those energies' mean size. The film is taken to be this form of the crystal, though it may grow in another, or be amorphous.", "method": "Plane-wave PAW DFT in our DFT code. rev-vdW-DF2 made the structures and vibrations, from starts that learned potentials proposed, and r²SCAN+rVV10, optB88-vdW and RPBE are single points on those structures. optB88-vdW is close kin to rev-vdW-DF2, so their agreement shows little, and RPBE has no dispersion, so it binds large fragments too weakly. A star marks what is adsorbed. Each fragment is alone in its cell on a clean face, where a film that grows is crowded and rough. Energies are electronic, with no zero-point energy unless they say so. The slab is Al80Cu30, with its lowest 60 atoms held, in a cell of 1.83 nm² by 25 Å, with a dipole correction. Its k-mesh is 2×2 shifted for structures and 3×3 for energies, which are extrapolated from a Gaussian smearing of 0.2 eV. Each energy had a search for lower electronic states. rev-vdW-DF2's also tested for a magnet, and the other methods have spin only where it found one. Wavenumbers are with the slab held still, so by the reduced mass the stretch of a bond to one of its atoms is too low, by up to about half where that atom is much the lighter. Reactants and products are each at their lowest found, and apart, from runs that aren't among those timed here. Free molecules and solids were relaxed in rev-vdW-DF2 too, in cells and meshes of their own, and each method has one cutoff for them and the slab. Atoms count as bonded within 1.22 times the sum of their covalent radii plus 0.1 Å, and hollows of different stacking aren't told apart.", "search": "The learned potential PET-MAD began 32 scans, and refined the lowest, which it also tried at 24 other places. Another learned potential climbed from 32 copies of the lowest tops. DFT tried 4 of the lowest paths, and a lower one may exist. Moves between sites and conformers are taken to be faster than the step. One calculator jumped between all these structures, which is the likely cause of any warning on its trajectory's energy.", "known_errors": ["Against 15 barriers of small molecules on Ru, Rh, Ir and NiAl, derived from measurements (three are those of functionals that match molecular beams, one of them RPBE), the mean absolute error was 0.41 eV (46% of the mean size) in rev-vdW-DF2, 0.50 (55%) in r²SCAN+rVV10, 0.35 (39%) in optB88-vdW and 0.16 (18%) in RPBE. On average rev-vdW-DF2 put the 7 from the gas 0.56 eV (77%) too low, the 5 splittings on the surface 0.29 eV (31%) too low and the 3 recombinations 0.28 eV (22%) too high. In rev-vdW-DF2, 29 differences between them of over 0.2 eV (0.87 on average) were 58% off, and 86% had the right sign. So rev-vdW-DF2 missed our pass mark (0.2 eV and 25%, with differences under 50% off and 85% right in sign). RPBE met it. Trends between faces are barely tested. No measured case had a halogen, a precursor or a large ligand, or was on Mo or a silicide.", "In all 26 whole reactions that were checked against tabulated enthalpies (of metal halides, carbonyls and RuO₄), all four methods put the way from the gaseous precursor to the film too far uphill, by a mean 1.6 to 1.9 eV a molecule (47% to 57% of the mean size). Their spread doesn't show this error, and how it's shared among the steps is unknown.", "A random 162 steps were searched again on PET-MAD alone, about three times as hard and from another seed. In rev-vdW-DF2 its top was over 0.1 eV lower (about 14% of a typical barrier) in 24, and that much higher in 11. Only 10 of the lower ones were converged saddles that lead to the products, and those were at most 0.5 eV lower.", "As a test of the program alone, VASP made r²SCAN+rVV10 single points on the same structures for 1099 steps of smaller fragments without spin. Its barriers differed from our DFT code's by a mean 0.004 eV (0.6% of their mean size), and by at most 0.03."], "outcome": "The top is a saddle that was converged on DFT's forces, with a negative curvature along its mode. DFT relaxations from its two sides gave the structures before and after it. Those could stop at 0.05 eV/Å, so either may be a shelf and no true minimum.", "top_above_the_reactants_eV": {"r²SCAN+rVV10": 0.81, "optB88-vdW": 1.01, "RPBE": 1.05}, "top_above_the_free_molecule_eV": {"r²SCAN+rVV10": -0.98, "optB88-vdW": -0.76, "RPBE": 0.86, "signs": "differ, but only by RPBE's"}, "reaction_energy_eV": {"rev-vdW-DF2": 0.29, "r²SCAN+rVV10": 0.09, "optB88-vdW": 0.4, "RPBE": 0.27, "range": "0.31 eV, 118% of their mean size (0.31 eV without RPBE)", "signs": "agree"}, "rates": {"about": "By transition-state theory, at kT/h over the highest in free energy of the top and the two sides, with no tunnelling, diffusion or count of equivalent paths. Where two fragments meet, a constant is per site, and is to be multiplied by both coverages. The adsorbate's atoms vibrate harmonically on a rigid slab, with imaginary modes and those under 50 cm⁻¹ raised to that, which understates the entropy of what is loosely bound.", "°C": [200, 300, 400], "forward": {"rev-vdW-DF2_zero_point_change_to_the_top_eV": -0.02, "rev-vdW-DF2_prefactor_over_the_top_at_300_°C_per_s": "1.5e+12", "log10_rate_constant_per_s": {"rev-vdW-DF2": [2.5, 4.2, 5.4], "r²SCAN+rVV10": [3.8, 5.2, 6.3], "optB88-vdW": [1.6, 3.5, 4.8], "RPBE": [1.2, 3.1, 4.5], "range": [2.6, 2.1, 1.8], "range_without_RPBE": [2.2, 1.7, 1.5]}}, "backward": {"rev-vdW-DF2_zero_point_change_to_the_top_eV": 0.0, "rev-vdW-DF2_prefactor_over_the_top_at_300_°C_per_s": "8.2e+11", "log10_rate_constant_per_s": {"rev-vdW-DF2": [5.2, 6.3, 7.2], "r²SCAN+rVV10": [4.2, 5.6, 6.5], "optB88-vdW": [5.4, 6.5, 7.3], "RPBE": [3.6, 5.0, 6.1], "range": [1.8, 1.5, 1.2], "range_without_RPBE": [1.2, 0.9, 0.8]}}, "from_the_gas": {"about": "Of an ideal gas that is trapped at every collision, and then either leaves or takes this step, on 15 sites a nm².", "collisions_per_site_and_s_at_10_Pa": [6400.0, 5800.0, 5400.0], "log10_chance_per_collision": {"rev-vdW-DF2": [-0.1, -0.6, -1.3], "r²SCAN+rVV10": [0.0, 0.0, -0.1], "optB88-vdW": [0.0, -0.4, -1.1], "RPBE": [-16.2, -14.5, -13.2], "range": [16.2, 14.5, 13.1], "range_without_RPBE": [0.1, 0.6, 1.2]}}}, "in_rev-vdW-DF2": {"apart": {"Al(dmap)(CH3)2*": "Al to 3 Al; O to 1 Al; N to 1 Al", "Al(CH3)2*": "Al to 4 Al and 1 Cu; C to 1 Al", "dmap*": "O to 2 Al; N to 1 Al"}, "along_the_path": {"before": {"eV_against_the_top_on_the_structures_mesh": -0.6, "parting_Al1–O16_Å": 1.88, "bonded": "Al to 4 Al and 1 Cu; C to 1 Al; O to 1 Al; N to 1 Al"}, "top": {"eV_against_the_top_on_the_structures_mesh": 0.0, "parting_Al1–O16_Å": 2.88, "bonded": "Al to 3 Al and 1 Cu; C to 1 Al; O to 1 Al; N to 1 Al"}, "after": {"eV_against_the_top_on_the_structures_mesh": -0.43, "parting_Al1–O16_Å": 3.8, "bonded": "Al to 3 Al and 1 Cu; C to 1 Al; O to 2 Al; N to 1 Al"}}, "at_the_top": {"bonds_to_the_slab_Å": {"Al1–Cu(s)": [2.5], "Al1–Al(s)": [2.61, 2.71, 3.01], "C2–Al(s)": [2.31], "O16–Al(s)": [1.78], "N20–Al(s)": [2.17]}, "own_bonds_Å": {"Al1–C2": 2.12, "Al1–C6": 1.99, "C10–C14": 1.52, "C14–O16": 1.42, "C14–C17": 1.52, "C17–N20": 1.49, "N20–C21": 1.49, "N20–C25": 1.49}, "bader_charge_e": -0.77, "bader_charges_e": {"Al1": 1.77, "C2": -0.86, "C6": -0.68, "C10": 0.01, "C14": 0.54, "O16": -1.39, "C17": 0.28, "N20": -1.11, "C21": 0.28, "C25": 0.27}, "work_function_eV": {"clean": 4.06, "with_it": 3.29}, "d_band_centre_of_the_bonded_atoms_when_clean_eV": -3.81, "largest_move_of_a_slab_atom_Å": 0.71, "wavenumbers_cm-1": "97i 63 73 86 107 132 136 152 153 161 166 177 188 196 206 219 232 271 277 306 324 329 422 425 433 475 490 538 559 596 605 632 672 806 866 902 926 973 1000 1067 1072 1077 1132 1156 1163 1165 1195 1217 1270 1308 1341 1353 1361 1365 1383 1385 1392 1406 1409 1420 1426 1430 1432 1435 1443 1455 2886 2888 2901 2912 2918 2921 2932 2936 2937 2987 2990 2993 3000 3007 3017 3018 3031 3063", "structure_Å": "Al1 0.00 0.00 1.57; C2 1.32 1.45 2.40; H3 0.49 1.83 3.02; H4 1.89 2.36 2.14; H5 1.98 0.84 3.03; C6 -0.76 -0.73 3.26; H7 0.01 -0.94 4.03; H8 -1.37 -1.63 3.11; H9 -1.43 0.05 3.67; C10 3.56 -1.94 3.11; H11 4.34 -2.27 2.40; H12 3.91 -2.14 4.13; H13 3.44 -0.85 2.99; C14 2.24 -2.66 2.84; H15 1.52 -2.32 3.61; O16 1.66 -2.36 1.58; C17 2.43 -4.16 2.99; H18 2.62 -4.39 4.05; H19 3.30 -4.50 2.40; N20 1.26 -4.98 2.54; C21 -0.01 -4.50 3.15; H22 0.08 -4.47 4.25; H23 -0.81 -5.19 2.87; H24 -0.25 -3.50 2.77; C25 1.51 -6.36 3.00; H26 2.45 -6.74 2.57; H27 1.59 -6.38 4.10; H28 0.69 -7.02 2.68; Cu(s) 0.30 -0.36 -0.88; Al(s) -1.65 1.26 -0.01; Al(s) 1.82 1.42 0.14; Al(s) -1.31 -2.15 -0.07; Al(s) 2.14 -1.80 -0.04; Al(s) 1.08 -4.87 0.38"}}, "notes": ["Whatever has over nine atoms other than H is in a wider cell than the rest. Each energy is taken against its own cell's clean slab.", "No barrier was sought between the gas and its adsorbed state."], "run_times": ["a search for a fragment's poses with the learned potential PET-MAD (138 atoms): 1,547 s on 16 vCPUs (AMD EPYC).", "a search for a step's saddles with the learned potential PET-MAD (138 atoms): 713 s on 16 vCPUs (AMD EPYC).", "rev-vdW-DF2 search for a saddle and its ends in our DFT code, with the learned potential PET-MAD choosing the steps, 2 runs (138 atoms): 463 to 4,221 s each on 16 vCPUs (AMD EPYC).", "rev-vdW-DF2 relaxation of a slab in our DFT code (110 atoms): 31 s on 16 vCPUs (AMD EPYC).", "rev-vdW-DF2 single point on a slab in our DFT code, with a search for lower electronic states, 3 runs (110 to 138 atoms): 31 to 241 s each on 16 vCPUs (AMD EPYC).", "r²SCAN+rVV10 single point on a slab in our DFT code, with a search for lower electronic states, 2 runs (110 to 138 atoms): 165 to 283 s each on 16 vCPUs (AMD EPYC).", "optB88-vdW single point on a slab in our DFT code, with a search for lower electronic states, 2 runs (110 to 138 atoms): 66 to 76 s each on 16 vCPUs (AMD EPYC).", "RPBE single point on a slab in our DFT code, with a search for lower electronic states, 2 runs (110 to 138 atoms): 41 to 283 s each on 16 vCPUs (AMD EPYC, Intel Xeon).", "searches for saddles and their ends with a learned potential, and not DFT (138 atoms): 22 s on one shared H100.", "rev-vdW-DF2 force constants of an adsorbate by finite differences in our DFT code, 5 runs (138 atoms): 793 to 2,949 s each on 16 vCPUs (AMD EPYC, Intel Xeon)."]}